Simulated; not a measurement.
{"fragment": "C2H6", "formula": "C2H6", "face": "Ni₂Al₃(10-11)", "about": "Part of a network of reactions for the thermal atomic layer deposition of Ni2Al3 on itself. The slab was cut from the crystal at rev-vdW-DF2's lattice (a = 4.023, c = 4.895 Å), and is 8.5 Å thick, with its lowest 56% of atoms held and Al outermost. In rev-vdW-DF2 it had the lowest surface energy of 27 endings of 9 low-index faces that aren't polar, each in its smallest cell, at chemical potentials midway between those of the film's equilibria with its two neighbouring solids. In rev-vdW-DF2's tests of this slab with Cl, CO and an adatom, a finer k-mesh than the energies' moved an energy of adsorption by up to 0.01 eV (0.9%), a wider cell (where the site was the same) by 0.01 eV (0.9%), and more held layers by 0.04 eV (2.9%), where the percentages are of those energies' mean size.", "method": "Plane-wave PAW DFT. rev-vdW-DF2 made the structures and vibrations, from starts that learned potentials proposed, and r²SCAN+rVV10, optB88-vdW and RPBE are single points on those structures. optB88-vdW is close kin to rev-vdW-DF2, so their agreement shows little, and RPBE has no dispersion, so it binds large fragments too weakly. A star marks what is adsorbed. Each fragment is alone in its cell on a clean face, where a film that grows is crowded and rough. Energies are electronic, with no zero-point energy unless they say so. The slab is Al60Ni30, with its lowest 50 atoms held, in a cell of 1.21 nm² by 25 Å, with a dipole correction. Its k-mesh is 2×2 shifted for structures and 3×3 for energies, which are extrapolated from a Gaussian smearing of 0.2 eV. Each energy had a search for lower electronic states. rev-vdW-DF2's also tested for a magnet, and the other methods have spin only where it found one. Free molecules and solids were relaxed in rev-vdW-DF2 too, in cells and meshes of their own, and each method has one cutoff for them and the slab. Atoms count as bonded within 1.22 times the sum of their covalent radii plus 0.1 Å, and hollows of different stacking aren't told apart. Wavenumbers are with the slab held still, so by the reduced mass the stretch of a bond to one of its atoms is too low, by up to about half where that atom is much the lighter.", "search": "The learned potential PET-MAD relaxed 40 starts, which were made by docking it at random sites. It then tried 16 changes to the lowest. Another learned potential relaxed 96 more starts. DFT relaxed 5 of the proposed structures.", "known_errors": ["Against 9 binding energies of H, O and small molecules on Ru, Rh and Ir, derived from measurements, the mean absolute error was 0.33 eV (29% of the mean size) in rev-vdW-DF2, 0.49 (43%) in r²SCAN+rVV10, 0.33 (29%) in optB88-vdW and 0.29 (25%) in RPBE. In rev-vdW-DF2, all of them were too strong. RPBE's error is mostly that of NH₃ and two alkanes, which it binds too weakly or not at all. In rev-vdW-DF2, 7 differences between them of over 0.2 eV (0.61 on average) were 25% off, and 100% had the right sign. So rev-vdW-DF2 missed our pass mark (0.2 eV and 25%, with differences under 50% off and 85% right in sign). Trends between faces are barely tested. No measured case had a halogen, a precursor or a large ligand, or was on Mo or a compound.", "A random 75 early fragments were searched again, about three times as hard and from another seed. In rev-vdW-DF2 that found a state over 0.1 eV lower (3% of a mean formation energy) in 6 of them, by at most 0.8 eV. The larger ones among them had had about 50 to 65 starts on PET-MAD, where later ones have 112."], "adsorption_energy_eV": {"reaction": "C2H6(g) → C2H6*", "rev-vdW-DF2": -0.22, "r²SCAN+rVV10": -0.22, "optB88-vdW": -0.27, "RPBE": 0.09, "range": "0.36 eV, 180% of their mean size (0.05 eV without RPBE)", "signs": "differ, but only by RPBE's"}, "formation_energy_eV": {"reaction": "2 CH4(g) → C2H6* + H2(g)", "rev-vdW-DF2": 0.49, "r²SCAN+rVV10": 0.58, "optB88-vdW": 0.44, "RPBE": 0.91, "range": "0.47 eV, 78% of their mean size (0.14 eV without RPBE)", "signs": "agree"}, "desorption": {"about": "Whole, by detailed balance with an ideal gas, assuming that every collision sticks with no barrier, on 15 sites a nm². It may react sooner. The adsorbate's atoms vibrate harmonically on a rigid slab, with imaginary modes and those under 50 cm⁻¹ raised to that, which understates the entropy of what is loosely bound.", "°C": [200, 300, 400], "rev-vdW-DF2_zero_point_change_on_adsorbing_eV": 0.0, "free_energy_of_adsorption_at_10_Pa_eV": {"rev-vdW-DF2": [0.7, 0.88, 1.05], "r²SCAN+rVV10": [0.69, 0.87, 1.05], "optB88-vdW": [0.65, 0.83, 1.01]}, "log10_rate_constant_per_s": {"rev-vdW-DF2": [11.6, 11.8, 12.0], "r²SCAN+rVV10": [11.6, 11.8, 11.9], "optB88-vdW": [11.1, 11.4, 11.6], "range": [0.5, 0.4, 0.4]}, "unbound_at_this_structure_or_too_weakly_bound_for_a_rate_in": ["RPBE"]}, "in_rev-vdW-DF2": {"bonded": "no bond to the slab", "bonds_to_the_slab_Å": "none, and the nearest contact is 2.87 Å", "own_bonds_Å": {"C1–H2": 1.1, "C1–H3": 1.1, "C1–H4": 1.1, "C1–C5": 1.52, "C5–H6": 1.1, "C5–H7": 1.1, "C5–H8": 1.1}, "bader_charge_e": -0.06, "bader_charges_e": {"C1": 0.02, "H2": -0.0, "H3": -0.02, "H4": -0.04, "C5": 0.03, "H6": -0.04, "H7": -0.01, "H8": -0.01}, "work_function_eV": {"clean": 3.87, "with_it": 3.74}, "largest_move_of_a_slab_atom_Å": 0.03, "wavenumbers_cm-1": "6 29 35 58 65 76 298 788 799 986 1167 1178 1353 1364 1435 1440 1446 1448 2903 2909 2961 2974 3001 3011", "structure_Å": "C1 0.00 0.00 3.39; H2 -0.53 0.13 4.34; H3 0.00 0.98 2.88; H4 -0.60 -0.70 2.78; C5 1.42 -0.53 3.60; H6 1.94 -0.65 2.64; H7 2.02 0.16 4.21; H8 1.41 -1.51 4.10"}, "run_times": ["a search for a fragment's poses with the learned potential PET-MAD (98 atoms): 252 s on 16 vCPUs (AMD EPYC).", "relaxations with a learned potential, and not DFT (98 atoms): 15 s on one shared H100.", "rev-vdW-DF2 relaxation of a slab, 6 runs (90 to 98 atoms): 31 to 383 s each on 16 vCPUs (AMD EPYC, Intel Xeon).", "rev-vdW-DF2 single point on a slab, with a search for lower electronic states, 3 runs (90 to 98 atoms): 43 to 1,008 s each on 16 vCPUs (Intel Xeon).", "r²SCAN+rVV10 single point on a slab, with a search for lower electronic states, 2 runs (90 to 98 atoms): 135 to 230 s each on 16 vCPUs (AMD EPYC, Intel Xeon).", "optB88-vdW single point on a slab, with a search for lower electronic states, 2 runs (90 to 98 atoms): 32 to 50 s each on 16 vCPUs (AMD EPYC).", "RPBE single point on a slab, with a search for lower electronic states, 2 runs (90 to 98 atoms): 37 to 42 s each on 16 vCPUs (AMD EPYC).", "rev-vdW-DF2 force constants of an adsorbate by finite differences in the DFT code, 2 runs (98 atoms): 367 to 395 s each on 16 vCPUs (AMD EPYC)."]}